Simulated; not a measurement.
{"formula": "CuMnTe2", "space_group": "P-4m2", "property": "electric field gradients and quadrupole couplings", "method": {"name": "r²SCAN+rVV10", "program": "dft", "known_error": "In our tests on 74 crystals, none a known magnet or with a U, 83 quadrupole couplings lay typically 10% from the measured ones, but small ones can be far off, and in four salts with nearly degenerate d orbitals Fe's Mössbauer splittings were mostly 1.6 to 3 times too large."}, "notes": ["The gradients are for atoms at rest. Vzz is the tensor's principal value of largest size. A coupling is the size of eQVzz/h, for the isotope's tabulated quadrupole moment Q (Stone, IAEA, INDC(NDS)-0833, 2021).", "Spin–orbit coupling is left out, which can move the gradients at and beside Te. In our tests it moved some heavy elements' by next to nothing, and Bi's in Bi₂Se₃ by over half.", "The gradients are those of the magnetic state, whose order, uneven filling of the orbitals or slight distortion can give a site a gradient or an asymmetry that the structure's symmetry forbids. Where it makes a site's atoms differ, the largest is given. An NQR line leaves out the hyperfine field of that order, which would split it.", "The remaining notes are on the crystal's structure and ground state.", "r²SCAN+rVV10 can give a metal moments that are too large, or that the real one lacks, and can choose the wrong order."], "caution": "Some of these results are doubtful; see the notes after them.", "values": {"sites": {"Cu": {"Vzz_1e21_V_per_m2": -0.24, "asymmetry": 0.0, "Vzz_axis": "along c", "isotope": "63Cu", "quadrupole_coupling_size_MHz": 1.27, "highest_NQR_line_MHz": 0.636}, "Mn": {"Vzz_1e21_V_per_m2": -0.57, "asymmetry": 0.0, "isotope": "55Mn", "quadrupole_coupling_size_MHz": 4.58, "highest_NQR_line_MHz": 1.37}, "Te": {"Vzz_1e21_V_per_m2": -1.13, "asymmetry": 0.56}}}, "structure": {"cell": {"a": 4.25, "c": 6.037}, "sites": [["Cu", "1a", 0, 0, 0], ["Mn", "1c", 0.5, 0.5, 0.5], ["Te", "2g", 0, 0.5, 0.2333]], "relaxed_in": "r²SCAN+rVV10", "starting_structure": "a calculated one from the Alexandria database"}, "ground_state": {"method": "r²SCAN+rVV10", "program": "dft", "energy_above_hull_meV_per_atom": 71, "magnetic_order": "ferromagnetic"}, "notes_on_the_results": {"notes": ["At Cu, a coarser mesh of k-points changes the gradient by 6%.", "By Löwdin's projections, Cu's d orbitals hold 9.75 electrons, and dxy + dx²−y² − (dxz + dyz)/2 − dz² is −0.02, with z along the axis of Vzz. These counts move charge from anions to cations, so they compare only between sites with like neighbours, and to about 0.03 electron. A positive imbalance makes Vzz more positive, but uneven p orbitals, which aren't counted, often outweigh it.", "At Mn and Te, a coarser mesh of k-points may change the gradient by up to a quarter, or by 0.04 × 10²¹ V/m² where it is small.", "The remaining notes are on the crystal's structure and ground state.", "The Mn ions lie on a symmetry axis and, by a rough count from the net moment, may have their d level partly filled, and no run started from a Jahn–Teller distortion that alternates from ion to ion. So r²SCAN+rVV10 could have missed a gap that needs such a distortion, or an order of the orbitals or charges."]}, "run_times": {"this_property": ["r²SCAN+rVV10 single point with electric field gradients, 2 runs (4 atoms, spin-polarised): 44 s (3,528 k-points) and 1.9 min (8,788 k-points) on 16 vCPUs (AMD EPYC).", "r²SCAN+rVV10 single point (4 atoms, 1,936 k-points, spin-polarised): 49 s on 16 vCPUs (AMD EPYC).", "Together these used 55 vCPU-minutes."]}}